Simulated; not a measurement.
{"title": "Selective deposition: H₂ [hydrogen] on what Ru(cymene)(chd) [(1,3-cyclohexadiene)(p-cymene)ruthenium] leaves on amorphous TiO₂ with 4.1 OH per nm²", "notation": "A star marks what is bound to the surface. ·H marks a molecule or ligand that has taken up a hydrogen. cymene is p-cymene and chd is 1,3-cyclohexadiene. ·H₂ marks one that has taken up two. Where an atom is called the face's, it may be the fragment's.", "series": [{"series": "Selective deposition: H₂ [hydrogen] on what Ru(cymene)(chd) [(1,3-cyclohexadiene)(p-cymene)ruthenium] leaves on each surface", "what_changes": "the surface"}, {"series": "Selective deposition: H₂ [hydrogen] on what each precursor leaves on amorphous TiO₂ with 4.1 OH per nm²", "what_changes": "the precursor"}, {"series": "Selective deposition: each co-reactant on what Ru(cymene)(chd) [(1,3-cyclohexadiene)(p-cymene)ruthenium] leaves on amorphous TiO₂ with 4.1 OH per nm²", "what_changes": "the co-reactant"}], "method": {"slab": "The slab is a free film of fixed area, which a learned potential quenched from the melt and r²SCAN+rVV10 relaxed. Its lower part is held, and its back is bare. r²SCAN+rVV10 chose the places of three split water molecules on top, and found none of the potential's annealed forms lower. It carries the product of the fastest first reaction that was found, O–H* + Ru(cymene)(chd) → O–Ru(cymene)(chd·H)*. For this record DFT relaxed all but the 47 held atoms of the slab's 156 (RuTi₃₆C₁₆H₂₈O₇₅), in a periodic cell of 13.00 by 13.00 Å at 120° (1.46 nm²) that is 30 Å high.", "dft": "Plane-wave PAW DFT, with a cutoff of 540 eV (around which the plane waves fade out), the Γ point alone, Gaussian smearing of 0.01 eV and a dipole correction. Each gas is one molecule in a box, at the same cutoff. Structures were converged on r²SCAN+rVV10's own forces, to 0.03 eV/Å unless a doubt says otherwise, by our optimiser, in which a learned potential only chooses the next point. Each energy is then a single point with a search for lower electronic states, magnetic ones included. The values in HSE06-D3(BJ), optB88-vdW, rev-vdW-DF2 and ωB97M-V are such single points on r²SCAN+rVV10's structures, and not those methods' own minima or saddles. ωB97M-V was run only where r²SCAN+rVV10 gives the slab a gap of over 1.2 eV in all the states concerned.", "search_for_poses": "The bound state is the lowest unreacted one that the searches for reactions met, so only places near the reacting sites were tried.", "search_for_reactions": "The sorts of reaction were chosen by rule, from the molecule's groups and the face's sites. Each was searched with the potential PET-MAD (PET-MAD-S 1.6, learned from r²SCAN without spin), with D3(BJ) added, from many docked starts at a few sites of each kind, by climbing from half-made bonds and by driving them. A second search with a learned potential proposed further paths. DFT followed the likeliest paths of the likeliest sorts, going by their tops and by how firmly their products are held. A product is its own path's, where one was joined, and a lower one may lie at another site. A saddle has a negative curvature in DFT, and was followed down on both sides. No barrier was searched for between the gas, the bound state and a path's own start. A lower path, or another reaction altogether, may exist.", "warnings": "The optimiser's points go through the program's interface for dynamics, which can warn of a trajectory's energy whenever the search jumps to an unrelated structure. A real change of electronic state at a given structure shows against its single point, and is then listed as a doubt.", "states": "All of these are r²SCAN+rVV10's, unless a key names another method. An atom's number is its place in the cell, and a bonded neighbour is any atom within about 1.3 times the sum of the covalent radii, which at a saddle can be a mere contact. Energies count from the surface before the step, with any arriving gas far away. An imaginary wavenumber is from DFT's curvature along a direction that the optimiser's model gave, so its size is a lower limit. A slab's gap and edges are those of the whole thin slab at its k-points, surface states and underside included, so they aren't the material's own. Where a molecule has no bound empty level, its LUMO is a state of its box. The dipole is the whole cell's, and is positive where its positive end is on top. Lists of vibrations hold the other atoms still, and so can give a smaller imaginary one. Positions are those of the molecule and the atoms that hold it, with the vacuum along +z."}, "known_errors": ["This method's transition states missed our check against measurements: r²SCAN+rVV10 put 18 of 19, mostly of small molecules on silicon and metals, lower against the gas than experiments do, and was off by 0.38 eV on average (76% of their mean size, or 3.7 decades in a rate at 250 °C), and rev-vdW-DF2 by 0.30 eV (59%). A second check judged r²SCAN+rVV10's mean errors by pass marks that we fixed beforehand. Its measurements are mostly of small molecules, and its desorptions mostly of weakly bound ones, near 200 K. The 55 free-energy barriers to desorption from metals were 22% off, mostly too high, which passes, but is no better than guessing one value for all (rev-vdW-DF2 was 30% off, mostly too low, and misses). Without Au and Ag r²SCAN+rVV10's error is 32%, which would miss. The 31 on bare oxides and graphite were 18% off, which passes (rev-vdW-DF2 was 29% off, and misses). The 20 prefactors of desorption were 1.5 decades off, mostly too high, which only just passes, but is no better than guessing one value for all. The 16 free-energy barriers to a first reaction on metals were 26% off, mostly too low, which misses (rev-vdW-DF2 was 26% off, mostly too low, and misses). The 14 free-energy barriers to a layer's decomposition on metals were 51% off, mostly too high, which misses, and is no better than guessing one value for all (rev-vdW-DF2 was 50% off, and misses). The worst was four times too high, in a perfect layer that left its fragments no free site, and 3 more layers gave no value. The 10 chances that a precursor reacts at a collision were 4.2 decades off, too high in 8, which misses, and is no better than guessing one value for all (rev-vdW-DF2 was 4.0 decades off, too high in 8, and misses). About half of those references are our estimates from the dose that saturates a face, whereas the calculation is for its best site. The 12 chances that H₂ or CH₄ reacts at a collision with a metal were 1.6 decades off, too high in 12, which passes (rev-vdW-DF2 was 1.0 decades off, too high in 10, and passes). The 43 full layers' densities were 27% off, which misses. On metals the outcome was right for 42 of 43 molecules that react on heating, and 18 of 27 that leave whole, which misses. Another 5 of its slowest cases hadn't ended. No rate was checked for a precursor of Mo, Ru or Hf, on a native oxide, or for any precursor on a layer.", "In r²SCAN+rVV10, 39 bound states moved by 0.02 eV on average (1% of the binding), and by 0.2 eV at most. The tops of 34 fastest reactions moved by 0.11 eV (11% of the barrier): four were lower by 0.1 to 0.5 eV, and three were higher, the worst by 0.8 and 1.2 eV. Once a slower reaction's top fell by 0.5 eV, which made it the fastest. Both searches share their potentials and their rules for sites, so they can miss the same path.", "Outside the rates, energies are electronic ones, extrapolated to no smearing, with no zero-point, thermal or entropy terms and no spin–orbit coupling. They hold for this slab and coverage, and the slab's size wasn't varied for this case.", "The face is one ideal slab, without steps, defects or impurities other than any that its description names, and it carries one such molecule in each cell.", "These are calculated steps on ideal slabs, and no forecast of whether or where a film grows, even where the methods agree. A rule that we built on such steps called 22 of 50 published cases of selective deposition rightly (44%), where always saying “no selectivity” gets 25."], "binding": {"value": {"quantity": "adsorption energy, which is negative where it binds. With its sign turned it's the barrier to desorption, if none lies in the way of adsorption", "eV": {"r²SCAN+rVV10": -0.09, "HSE06-D3(BJ)": -0.11, "optB88-vdW": -0.11, "rev-vdW-DF2": -0.08}, "agreement": "The slab's 4 methods with dispersion agree on the sign, and span 0.03 eV, about a value near zero."}, "held_by": "no bond or hydrogen bond, going by distances", "shortest_distances_Å": {"its H to the face's O": 2.59}, "states": {"the surface alone": {"bonded_neighbours_Å": {"O86": "Ti49 1.77, Ti82 1.90", "H110": "O109 0.97"}, "bader_charges_e": {"O86": -1.06, "H110": 0.61}, "gap_eV": {"r²SCAN+rVV10": 1.24, "HSE06-D3(BJ)": 2.12}, "band_edges_from_the_vacuum_eV": {"r²SCAN+rVV10": {"highest_filled": -4.8, "lowest_empty": -3.56}, "HSE06-D3(BJ)": {"highest_filled": -5.25, "lowest_empty": -3.12}}, "dipole_e_Å": 1.11}, "the free molecule": {"bonded_neighbours_Å": {"H157": "H158 0.74", "H158": "H157 0.74"}, "bader_charges_e": {"H157": 0.0, "H158": 0.0}, "homo_lumo_gap_eV": {"r²SCAN+rVV10": 10.91, "HSE06-D3(BJ)": 11.49}}, "the bound molecule": {"bonded_neighbours_Å": {"O86": "Ti49 1.77, Ti82 1.90", "H110": "O109 0.97", "H157": "H158 0.75", "H158": "H157 0.75"}, "bader_charges_e": {"O86": -1.07, "H110": 0.61, "H157": -0.03, "H158": 0.03, "sum over the atoms from the gas": 0.0}, "gap_eV": {"r²SCAN+rVV10": 1.23, "HSE06-D3(BJ)": 2.11}, "dipole_e_Å": 1.11}}, "vibrations": {"method": "r²SCAN+rVV10, harmonic, with imaginary wavenumbers written as negative", "moving_atoms": "H2", "zero_point_energy_less_the_reactants_eV": 0.06, "wavenumbers_per_cm": [4364, 356, 248, 184, 144, 98]}, "positions_Å": "Ti49 2.55 13.13 15.78; Ti82 0.99 15.43 15.04; O86 1.65 14.45 16.53; O109 -1.46 17.82 17.65; H110 -1.11 16.93 17.51; H157 -0.57 15.14 18.92; H158 -0.13 14.93 18.36"}, "reactions": [{"sort": "transfer of its hydrogen to the fragment's chd·H", "equation": "Ru(cymene)(chd·H)* + H₂ → RuH(cymene)* + chd·H₂", "outcome": "All the structures that it had calculated, on any proposed path, were then linked to their near neighbours. The top that is given is the highest structure on the lowest such chain from the whole molecule to a product of this sort, perhaps at another site. That product is the one given on the surface. The products apart are the first search's, at the same site. Any doubts or notes on a saddle or a path are the first search's. The product has a lower form, which a learned potential found and DFT relaxed, and the way to it wasn't calculated.", "doubts": ["Its top is the highest structure on the lowest way through all that DFT's search calculated, and may be no true saddle."], "values": [{"quantity": "barrier, from the bound molecule to the approximate top", "eV": {"r²SCAN+rVV10": 1.06, "HSE06-D3(BJ)": 0.98, "optB88-vdW": 1.14, "rev-vdW-DF2": 1.12}, "agreement": "The slab's 4 methods with dispersion span 0.16 eV, or 15% of r²SCAN+rVV10's value."}, {"quantity": "energy of the approximate top, from the reactants apart", "eV": {"r²SCAN+rVV10": 0.98, "HSE06-D3(BJ)": 0.87, "optB88-vdW": 1.03, "rev-vdW-DF2": 1.04}, "agreement": "The slab's 4 methods with dispersion agree on the sign, and span 0.17 eV, or 17% of r²SCAN+rVV10's value."}, {"quantity": "reaction energy with all the products on the surface, from the reactants apart", "eV": {"r²SCAN+rVV10": 0.29, "HSE06-D3(BJ)": 0.17, "optB88-vdW": 0.3, "rev-vdW-DF2": 0.4}, "agreement": "The slab's 4 methods with dispersion agree on the sign, and span 0.23 eV, or 79% of r²SCAN+rVV10's value."}, {"quantity": "reaction energy with the by-product in the gas, from the reactants apart"}, {"quantity": "the same, with the product in its settled form", "eV": {"r²SCAN+rVV10": 1.13, "HSE06-D3(BJ)": 1.03, "optB88-vdW": 1.2, "rev-vdW-DF2": 1.1}, "agreement": "The slab's 4 methods with dispersion agree on the sign, and span 0.17 eV, or 15% of r²SCAN+rVV10's value."}, {"quantity": "desorption energy of the by-product, which includes the surface's relaxation afterwards, with no barrier searched for"}], "notes": ["Where two minima follow each other on the path, the saddle between them wasn't located. They can differ in conformation or in bonding."], "states": [{"state": "the approximate top", "lengths_Å": {"H158–C145": 1.53, "Ru118–H157": 1.64, "H157–H158": 1.13, "Ru118–C145": 2.34}, "bonded_neighbours_Å": {"Ru118": "H158 1.63, H157 1.64, O115 2.01, C128 2.21, C127 2.21, C124 2.21, C122 2.22, C123 2.22, C125 2.29, C145 2.34", "C145": "H153 1.09, C146 1.48, C144 1.54, Ru118 2.34", "H157": "Ru118 1.64", "H158": "Ru118 1.63"}, "bader_charges_e": {"Ru118": 0.89, "C145": -0.14, "H157": -0.12, "H158": 0.09}, "gap_eV": {"r²SCAN+rVV10": 1.09, "HSE06-D3(BJ)": 1.98}, "dipole_e_Å": 1.1}, {"state": "the surface after the step", "is": "a minimum", "lengths_Å": {"Ru118–H157": 1.6}, "bonded_neighbours_Å": {"Ru118": "H157 1.60, O115 1.96, C123 2.09, C124 2.13, C127 2.13, C125 2.18, C128 2.35, C122 2.38", "H157": "Ru118 1.60"}, "bader_charges_e": {"Ru118": 0.89, "H157": -0.19}, "gap_eV": {"r²SCAN+rVV10": 1.21, "HSE06-D3(BJ)": 2.32}, "band_edges_from_the_vacuum_eV": {"r²SCAN+rVV10": {"highest_filled": -4.95, "lowest_empty": -3.73}, "HSE06-D3(BJ)": {"highest_filled": -5.6, "lowest_empty": -3.28}}, "dipole_e_Å": 0.99}, {"state": "the settled product", "bonded_neighbours_Å": {"Ru118": "H157 1.62, O115 1.95, C124 2.09, C125 2.14, C128 2.14, C127 2.18, C123 2.29, C122 2.30", "H157": "Ru118 1.62"}, "bader_charges_e": {"Ru118": 0.92, "H157": -0.24}, "gap_eV": {"r²SCAN+rVV10": 1.23, "HSE06-D3(BJ)": 2.29}, "dipole_e_Å": 0.82}, {"state": "the products together on the surface", "bonded_neighbours_Å": {"Ru118": "H157 1.62, O115 1.98, C122 2.12, C128 2.15, C123 2.17, C127 2.19, C125 2.21, C124 2.29", "C145": "H153 1.10, H158 1.13, C146 1.49, C144 1.52", "H157": "Ru118 1.62", "H158": "C145 1.13"}, "bader_charges_e": {"Ru118": 0.9, "C145": 0.06, "H157": -0.23, "H158": -0.08}, "gap_eV": {"r²SCAN+rVV10": 1.35, "HSE06-D3(BJ)": 2.35}, "dipole_e_Å": 1.17}], "vibrations_at_its_top": {"method": "r²SCAN+rVV10, harmonic, with imaginary wavenumbers written as negative", "moving_atoms": "H2", "zero_point_energy_less_the_reactants_eV": 0.11, "wavenumbers_per_cm": [2163, 1970, 802, 694, 616, -804]}, "positions_Å": {"the approximate top": "H116 1.80 7.39 17.50; Ru118 -2.04 10.31 18.03; C143 2.05 8.55 19.29; C144 1.12 9.72 18.96; C145 -0.33 9.45 19.38; C146 -0.70 8.02 19.26; C147 0.13 7.06 18.83; C148 1.58 7.29 18.57; H149 2.05 8.37 20.37; H150 3.08 8.80 19.00; H151 1.48 10.65 19.41; H152 1.13 9.86 17.88; H153 -0.55 9.83 20.39; H154 -1.71 7.75 19.54; H155 -0.25 6.05 18.74; H156 2.16 6.43 18.90; H157 -0.93 11.50 17.87; H158 -0.61 10.77 18.66", "the surface after the step": "Ru118 3.98 -2.18 18.08; H157 3.90 -3.76 17.82"}}, {"sort": "scission of its H–H bond across the fragment's bond to the face", "equation": "Ru(cymene)(chd·H)* + H₂ → RuH(cymene)(chd·H)* + H*, with that H on an atom that held the fragment, and then RuC₁₆H₂₄ leaves to the gas", "reacting_bonds": {"where_the_path's_search_began": "with its hydrogen going to an O atom bonded to one Ru and one Ti", "bonds_to_form": ["H158–O115", "Ru118–H157"], "bonds_to_break": ["H157–H158"], "bonds_free_to_break_or_stay": ["Ru118–O115"]}, "outcome": "One saddle was found on the path. The by-product was then taken away and the rest relaxed by DFT, with no saddle for its leaving searched for.", "doubts": ["Some of these results are doubtful; see the notes after them."], "values": [{"quantity": "barrier, from the bound molecule to the highest saddle", "eV": {"r²SCAN+rVV10": 1.19, "HSE06-D3(BJ)": 1.12, "optB88-vdW": 1.16, "rev-vdW-DF2": 1.17}, "agreement": "The slab's 4 methods with dispersion span 0.07 eV, or 6% of r²SCAN+rVV10's value."}, {"quantity": "energy of the highest saddle, from the reactants apart", "eV": {"r²SCAN+rVV10": 1.11, "HSE06-D3(BJ)": 1.01, "optB88-vdW": 1.05, "rev-vdW-DF2": 1.08}, "agreement": "The slab's 4 methods with dispersion agree on the sign, and span 0.10 eV, or 9% of r²SCAN+rVV10's value."}, {"quantity": "reaction energy with all the products on the surface, from the reactants apart", "eV": {"r²SCAN+rVV10": 0.05, "HSE06-D3(BJ)": -0.12, "optB88-vdW": 0.13, "rev-vdW-DF2": 0.08}, "agreement": "The slab's 4 methods with dispersion disagree on the sign, and span 0.25 eV, about a value near zero."}, {"quantity": "reaction energy with the by-product in the gas, from the reactants apart"}, {"quantity": "desorption energy of the by-product, which includes the surface's relaxation afterwards, with no barrier searched for"}], "states": [{"state": "the saddle", "is": "a saddle", "energy_eV": 1.11, "lengths_Å": {"H158–O115": 2.11, "Ru118–H157": 2.26, "H157–H158": 0.76, "Ru118–O115": 2.7}, "angles_deg": {"H157–H158–O115": 150, "Ru118–O115–H158": 56, "H158–H157–Ru118": 85, "O115–Ru118–H157": 68}, "imaginary_wavenumber_per_cm": 245, "bonded_neighbours_Å": {"O115": "Ti100 1.67", "Ru118": "9 C at 2.09 to 2.32", "H157": "H158 0.76", "H158": "H157 0.76"}, "bader_charges_e": {"O115": -1.01, "Ru118": 0.86, "H157": -0.04, "H158": 0.05, "sum over the atoms from the gas": 0.01}, "gap_eV": {"r²SCAN+rVV10": 1.49, "HSE06-D3(BJ)": 2.42}, "dipole_e_Å": 1.26}, {"state": "the path's end", "is": "a minimum", "energy_eV": 0.05, "lengths_Å": {"H158–O115": 0.99, "Ru118–H157": 1.6, "H157–H158": 2.1, "Ru118–O115": 3.35}, "bonded_neighbours_Å": {"O115": "H158 0.99, Ti100 1.75", "Ru118": "H157 1.60, 9 C at 2.10 to 2.29", "H157": "Ru118 1.60", "H158": "O115 0.99"}, "bader_charges_e": {"O115": -1.15, "Ru118": 0.63, "H157": -0.2, "H158": 0.6, "sum over the atoms from the gas": 0.4}, "gap_eV": {"r²SCAN+rVV10": 0.89, "HSE06-D3(BJ)": 1.89}, "dipole_e_Å": 0.64}, {"state": "the product without its by-product", "bonded_neighbours_Å": {"O115": "H158 0.96, Ti100 1.81", "H158": "O115 0.96"}, "bader_charges_e": {"O115": -1.13, "H158": 0.6}, "gap_eV": {"r²SCAN+rVV10": 3.22, "HSE06-D3(BJ)": 4.4}, "dipole_e_Å": 0.3}], "notes_on_the_results": {"doubts": ["Its by-product was taken away and the rest relaxed. A short scan of any bond that held it met nothing harder than the reaction itself, but no saddle was searched for, so the rate is an upper limit."]}}, {"sort": "displacement of the fragment's cymene", "equation": "Ru(cymene)(chd·H)* + H₂ → Ru(chd·H)(H₂)* + cymene, with the co-reactant's H–H bond parted", "outcome": "All the structures that it had calculated, on any proposed path, were then linked to their near neighbours. The top that is given is the highest structure on the lowest such chain from the whole molecule to a product of this sort, perhaps at another site. That product is the one given on the surface. The products apart are the first search's, at the same site. Any doubts or notes on a saddle or a path are the first search's.", "doubts": ["Its top is the highest structure on the lowest way through all that DFT's search calculated, and may be no true saddle."], "values": [{"quantity": "barrier, from the bound molecule to the approximate top", "eV": {"r²SCAN+rVV10": 1.68, "HSE06-D3(BJ)": 1.71, "optB88-vdW": 1.6, "rev-vdW-DF2": 1.72}, "agreement": "The slab's 4 methods with dispersion span 0.12 eV, or 7% of r²SCAN+rVV10's value."}, {"quantity": "energy of the approximate top, from the reactants apart", "eV": {"r²SCAN+rVV10": 1.59, "HSE06-D3(BJ)": 1.6, "optB88-vdW": 1.49, "rev-vdW-DF2": 1.64}, "agreement": "The slab's 4 methods with dispersion agree on the sign, and span 0.15 eV, or 9% of r²SCAN+rVV10's value."}, {"quantity": "reaction energy with all the products on the surface, from the reactants apart", "eV": {"r²SCAN+rVV10": 0.47, "HSE06-D3(BJ)": 0.42, "optB88-vdW": 0.46, "rev-vdW-DF2": 0.56, "ωB97M-V": 0.58}, "agreement": "The slab's 5 methods with dispersion agree on the sign, and span 0.16 eV, or 34% of r²SCAN+rVV10's value."}, {"quantity": "reaction energy with the by-product in the gas, from the reactants apart"}, {"quantity": "desorption energy of the by-product, which includes the surface's relaxation afterwards, with no barrier searched for"}], "states": [{"state": "the approximate top", "lengths_Å": {"Ru118–H158": 2.22, "Ru118–C122": 2.87, "Ru118–C123": 2.41, "Ru118–C124": 2.26, "Ru118–C125": 2.5, "Ru118–C127": 2.97, "Ru118–C128": 3.16, "Ru118–H157": 2.48, "H157–H158": 0.76}, "bonded_neighbours_Å": {"Ru118": "O115 1.96, C146 2.08, C147 2.14, C145 2.20, C124 2.26, C123 2.41, C125 2.50", "C122": "C123 1.40, C128 1.40, C120 1.51", "C123": "H136 1.08, C122 1.40, C124 1.41, Ru118 2.41", "C124": "H137 1.08, C125 1.40, C123 1.41, Ru118 2.26", "C125": "C124 1.40, C127 1.41, C126 1.50, Ru118 2.50", "C127": "H141 1.09, C128 1.38, C125 1.41", "C128": "H142 1.09, C127 1.38, C122 1.40", "H157": "H158 0.76", "H158": "H157 0.76"}, "bader_charges_e": {"Ru118": 0.85, "C122": -0.04, "C123": -0.1, "C124": -0.07, "C125": -0.04, "C127": -0.05, "C128": -0.03, "H157": -0.01, "H158": 0.0}, "gap_eV": {"r²SCAN+rVV10": 0.75, "HSE06-D3(BJ)": 1.77}, "dipole_e_Å": 1.15}, {"state": "the surface after the step", "is": "a minimum", "lengths_Å": {"Ru118–H158": 1.54, "Ru118–H157": 1.56, "H157–H158": 1.7}, "bonded_neighbours_Å": {"Ru118": "H158 1.54, H157 1.56, O115 2.08, O71 2.13, C147 2.11, C146 2.11, C145 2.13", "H157": "Ru118 1.56", "H158": "Ru118 1.54"}, "bader_charges_e": {"Ru118": 0.87, "H157": -0.1, "H158": -0.04}, "gap_eV": {"r²SCAN+rVV10": 1.28, "HSE06-D3(BJ)": 2.56}, "band_edges_from_the_vacuum_eV": {"r²SCAN+rVV10": {"highest_filled": -5.3, "lowest_empty": -4.02}, "HSE06-D3(BJ)": {"highest_filled": -6.16, "lowest_empty": -3.6}}, "dipole_e_Å": 0.74, "other_bonds_since_the_reactants": "O71–Ru118 formed"}, {"state": "the products together on the surface", "bonded_neighbours_Å": {"Ru118": "H158 1.55, H157 1.56, O115 2.06, O102 2.30, C145 2.08, C146 2.09, C147 2.12, C144 2.52", "C122": "C128 1.39, C123 1.40, C120 1.51", "C123": "H136 1.09, C124 1.39, C122 1.40", "C124": "H137 1.09, C123 1.39, C125 1.40", "C125": "C127 1.39, C124 1.40, C126 1.50", "C127": "H141 1.09, C125 1.39, C128 1.39", "C128": "H142 1.09, C122 1.39, C127 1.39", "H157": "Ru118 1.56", "H158": "Ru118 1.55"}, "bader_charges_e": {"Ru118": 0.87, "C122": -0.03, "C123": -0.06, "C124": -0.03, "C125": 0.0, "C127": -0.03, "C128": -0.04, "H157": -0.08, "H158": -0.06}, "gap_eV": {"r²SCAN+rVV10": 1.4, "HSE06-D3(BJ)": 2.65}, "dipole_e_Å": 0.99}]}], "rates": {"about": "Rates are by transition-state theory, from each named method's energies on r²SCAN+rVV10's structures, with a value for each temperature. The spread is the range of the methods' logarithms. rev-vdW-DF2 and optB88-vdW are close kin, so their agreement shows little. Gases are ideal, with their translation, rigid rotation, symmetry number and spin. Calculated vibrations are r²SCAN+rVV10's harmonic ones, of the whole molecule and of the surface's light atoms that it engages. A small imaginary one counts as real, and any under 50 cm⁻¹ is raised to that. Estimated vibrations come from a rule of ours, which turns a gas's rigid motions into soft vibrations and is fitted to calculated ones, so their prefactors are only typical ones. On 919 calculated states, most of them outside that fit, it misses the free energy's thermal part by 12% on average (about 13-fold in a rate at 280 °C), and by far more with bulky ligands, so it's shifted to match a like calculated state where there is one. Every site is taken to cover 0.2 nm², to match the calculated one, to ignore its neighbours and to trap each molecule that strikes it while it's empty. Desorption follows from that by detailed balance. “At once” marks a constant over kT/h, about 10¹³ s⁻¹, where this theory fails and no spread is given. A reaction's rate is how fast an unreacted site is converted for good, if that were its only reaction. A product can fall back until its by-product leaves, or until a further step uses it up, which is assumed to take a second. Only the time that a site spends unreacted is counted, so a rate can exceed that step's. The rate includes the wait for a molecule, so it can't exceed the collisions, and methods that all reach that limit may still differ on the barrier. Tunnelling, other conformers and a weakly bound molecule's free gliding are left out, so the spread isn't the whole error. These are single steps on an ideal face, and not rates of growth.", "celsius": [150, 250, 350, 450], "gas_pressure_Pa": 10, "log10_collisions_with_a_site_per_second": [5.3, 5.2, 5.2, 5.1], "the_whole_molecule": {"vibrations": "calculated", "entropy_of_adsorption_J_per_mol_K_at_250_C_and_1_bar": -77, "desorption": {"log10_rate_constant_per_second": {"r²SCAN+rVV10": ["at once", "at once", 13.0, 13.0], "rev-vdW-DF2": ["at once", "at once", 13.1, 13.0], "optB88-vdW": [12.8, 12.8, 12.9, 12.8], "HSE06-D3(BJ)": [12.8, 12.9, 12.9, 12.9], "spread": [null, null, 0.2, 0.2]}}, "log10_share_of_sites_taken_if_it_did_not_react": {"r²SCAN+rVV10": [-7.8, -7.9, -7.9, -7.9], "rev-vdW-DF2": [-7.9, -7.9, -7.9, -7.9], "optB88-vdW": [-7.5, -7.6, -7.7, -7.7], "HSE06-D3(BJ)": [-7.5, -7.6, -7.7, -7.7], "spread": [0.4, 0.3, 0.2, 0.2]}}, "reactions": [{"equation": "Ru(cymene)(chd·H)* + H₂ → RuH(cymene)* + chd·H₂", "note": "An approximate top stands in for its transition state, so its rate is rough.", "vibrations": "calculated", "over_its_transition_state_from_the_bound_molecule": {"log10_prefactor_per_second_at_250_C": 10.5, "log10_rate_constant_per_second": {"r²SCAN+rVV10": [-1.9, 0.5, 2.1, 3.2], "rev-vdW-DF2": [-2.6, -0.1, 1.6, 2.8], "optB88-vdW": [-2.8, -0.3, 1.4, 2.7], "HSE06-D3(BJ)": [-0.9, 1.3, 2.7, 3.8], "spread": [1.9, 1.6, 1.3, 1.1]}}, "log10_reverse_rate_constant_per_second": {"r²SCAN+rVV10": [4.6, 6.0, 6.9, 7.6], "rev-vdW-DF2": [5.2, 6.5, 7.3, 8.0], "optB88-vdW": [4.1, 5.5, 6.6, 7.3], "HSE06-D3(BJ)": [4.4, 5.8, 6.8, 7.5], "spread": [1.1, 1.0, 0.7, 0.7]}, "desorption_of_its_by_product": {"log10_prefactor_per_second_at_250_C": 17.0, "log10_rate_constant_per_second": {"rev-vdW-DF2": [8.5, 10.1, 11.2, 12.0], "optB88-vdW": [5.8, 7.9, 9.4, 10.4], "HSE06-D3(BJ)": [6.2, 8.3, 9.7, 10.6]}}, "log10_chance_that_a_colliding_molecule_reacts_before_it_leaves": {"r²SCAN+rVV10": [-15.0, -12.6, -11.0, -9.8], "rev-vdW-DF2": [-15.7, -13.2, -11.5, -10.2], "optB88-vdW": [-15.6, -13.1, -11.4, -10.2], "HSE06-D3(BJ)": [-13.8, -11.6, -10.1, -9.1], "spread": [1.9, 1.6, 1.4, 1.1]}, "log10_rate_per_site_per_second_if_it_were_the_only_reaction": {"r²SCAN+rVV10": [-9.7, -7.4, -5.8, -4.6], "rev-vdW-DF2": [-10.5, -8.0, -6.3, -5.1], "optB88-vdW": [-10.4, -7.9, -6.2, -5.0], "HSE06-D3(BJ)": [-8.5, -6.4, -5.0, -3.9], "spread": [2.0, 1.6, 1.3, 1.2]}}, {"equation": "Ru(cymene)(chd·H)* + H₂ → RuH(cymene)(chd·H)* + H*, with that H on an atom that held the fragment, and then RuC₁₆H₂₄ leaves to the gas", "vibrations": "calculated", "over_its_transition_state_from_the_bound_molecule": {"log10_prefactor_per_second_at_250_C": 11.3, "log10_rate_constant_per_second": {"r²SCAN+rVV10": [-3.0, -0.2, 1.6, 2.9], "rev-vdW-DF2": [-2.6, 0.0, 1.8, 3.1], "optB88-vdW": [-2.5, 0.1, 1.9, 3.2], "HSE06-D3(BJ)": [-2.1, 0.5, 2.2, 3.5], "spread": [0.9, 0.7, 0.6, 0.6]}}, "log10_rate_per_site_per_second_if_it_were_the_only_reaction": {"r²SCAN+rVV10": [-10.8, -8.1, -6.3, -4.9], "rev-vdW-DF2": [-10.5, -7.9, -6.1, -4.8], "optB88-vdW": [-13.0, -9.1, -6.3, -4.6], "HSE06-D3(BJ)": [-10.3, -7.4, -5.5, -4.3], "spread": [2.7, 1.7, 0.8, 0.6]}}, {"equation": "Ru(cymene)(chd·H)* + H₂ → Ru(chd·H)(H₂)* + cymene, with the co-reactant's H–H bond parted", "note": "An approximate top stands in for its transition state, so its rate is rough.", "vibrations": "calculated and estimated", "over_its_transition_state_from_the_bound_molecule": {"log10_prefactor_per_second_at_250_C": 11.4, "log10_rate_constant_per_second": {"r²SCAN+rVV10": [-8.5, -4.7, -2.1, -0.3], "rev-vdW-DF2": [-9.1, -5.1, -2.5, -0.6], "optB88-vdW": [-7.6, -4.0, -1.5, 0.3], "HSE06-D3(BJ)": [-9.0, -5.1, -2.4, -0.5], "spread": [1.5, 1.1, 1.0, 0.9]}}, "log10_rate_per_site_per_second_if_it_were_the_only_reaction": {"r²SCAN+rVV10": [-16.3, -12.6, -8.1], "rev-vdW-DF2": [-16.9, -13.0, -10.4, -8.5], "optB88-vdW": [-15.1, -11.6, -9.2, -7.4], "HSE06-D3(BJ)": [-16.5, -12.7, -10.1, -8.2]}}]}, "notes_on_the_results": {"doubts": ["This is one patch of 1.5 nm² of one glass, whose sites differ from each other and from other patches'. It has a hollow about 5 Å deep. In r²SCAN+rVV10 its three water molecules gain 1.35, 1.05 and 0.44 eV in turn, so the last is too weakly bound to stay even in moist air, and the second would probably desorb in a hot, dry reactor.", "The fragment is taken as given. By r²SCAN+rVV10 at 250 °C and 10 Pa it forms at 10^4.1 s⁻¹ for each site, and falls back at 10^5.6 s⁻¹."]}, "run_times": ["r²SCAN+rVV10 relaxation, with the learned potential PET-MAD choosing the steps, 21 runs (117 to 158 atoms): 61 to 453 s each on 16 vCPUs (AMD EPYC, Intel Xeon).", "r²SCAN+rVV10 single point, with a search for lower electronic states, 37 runs (117 to 158 atoms): 148 to 980 s each on 16 vCPUs (AMD EPYC, Intel Xeon).", "r²SCAN+rVV10 relaxation of a molecule in the DFT code, with the learned potential PET-MAD choosing the steps, 4 runs (2 to 24 atoms): 13 to 65 s each on 8 vCPUs (AMD EPYC, Intel Xeon).", "r²SCAN+rVV10 single point of a molecule in the DFT code, with a search for lower electronic states, 4 runs (2 to 24 atoms): 18 to 98 s each on 8 vCPUs (AMD EPYC, Intel Xeon).", "search for the step's paths with the learned potential PET-MAD and D3(BJ), 3 runs (158 atoms): 2,024 to 7,227 s each on 16 vCPUs (AMD EPYC).", "first guesses at the step's saddles with the learned potential PET-MAD and D3(BJ), 3 runs (158 atoms): 404 to 528 s each on 16 vCPUs (AMD EPYC, Intel Xeon).", "searches for saddles and their ends with a learned potential, and not DFT, 9 runs (158 atoms): 7 to 515 s each on one shared H100.", "turning groups about their bonds, with no energies, 3 runs: 2 to 3 s each on 4 vCPUs (AMD EPYC).", "checks of the proposed structures with the learned potential PET-MAD and D3(BJ), 3 runs (158 atoms): 622 to 991 s each on 8 vCPUs (AMD EPYC, Intel Xeon).", "r²SCAN+rVV10 search for saddles and their ends in the DFT code, with the learned potential PET-MAD choosing the steps, 3 runs (158 atoms): 2,833 to 8,259 s each on 32 vCPUs (AMD EPYC, Intel Xeon).", "r²SCAN+rVV10 search for saddles and their ends in the DFT code, with the learned potential PET-MAD choosing the steps, 5 runs (158 atoms): 2,600 to 4,691 s each on 16 vCPUs (AMD EPYC, Intel Xeon).", "anneals by molecular dynamics, and relaxations with a learned potential, and not DFT, 4 runs (134 to 158 atoms): 15 to 54 s each on one shared H100.", "rev-vdW-DF2 single point of a molecule in the DFT code, with a search for lower electronic states, 4 runs (2 to 24 atoms): 10 to 88 s each on 8 vCPUs (AMD EPYC, Intel Xeon).", "optB88-vdW single point of a molecule in the DFT code, with a search for lower electronic states, 4 runs (2 to 24 atoms): 10 to 87 s each on 8 vCPUs (AMD EPYC, Intel Xeon).", "HSE06-D3(BJ) single point of a molecule in the DFT code, with a search for lower electronic states, 3 runs (2 to 16 atoms): 9 to 110 s each on 8 vCPUs (AMD EPYC, Intel Xeon).", "rev-vdW-DF2 single point, with a search for lower electronic states, 9 runs (117 to 158 atoms): 47 to 551 s each on 16 vCPUs (AMD EPYC, Intel Xeon).", "optB88-vdW single point, with a search for lower electronic states, 9 runs (117 to 158 atoms): 65 to 515 s each on 16 vCPUs (AMD EPYC, Intel Xeon).", "HSE06-D3(BJ) single point, with a search for lower electronic states, 9 runs (117 to 158 atoms): 494 to 1,963 s each on 16 vCPUs (AMD EPYC, Intel Xeon).", "rev-vdW-DF2 single points on 4 structures in the DFT code, with a search for lower electronic states (158 atoms): 472 s on 16 vCPUs (AMD EPYC).", "optB88-vdW single points on 4 structures in the DFT code, with a search for lower electronic states (158 atoms): 990 s on 16 vCPUs (Intel Xeon).", "HSE06-D3(BJ) single points on 4 structures in the DFT code, with a search for lower electronic states (158 atoms): 3,437 s on 16 vCPUs (Intel Xeon).", "rev-vdW-DF2 single points on 3 structures in the DFT code, with a search for lower electronic states (158 atoms): 444 s on 16 vCPUs (Intel Xeon).", "optB88-vdW single points on 3 structures in the DFT code, with a search for lower electronic states (158 atoms): 386 s on 16 vCPUs (Intel Xeon).", "HSE06-D3(BJ) single points on 3 structures in the DFT code, with a search for lower electronic states (158 atoms): 2,161 s on 16 vCPUs (Intel Xeon).", "search for the lowest product with the learned potential PET-MAD and D3(BJ) (158 atoms): 840 s on 16 vCPUs (AMD EPYC).", "r²SCAN+rVV10 search near a path's top in the DFT code, with the learned potential PET-MAD choosing the steps (158 atoms): 1,128 s on 16 vCPUs (Intel Xeon).", "ωB97M-V single point of a molecule in the DFT code, with a search for lower electronic states (2 atoms): 25 s on 8 vCPUs (AMD EPYC).", "HSE06-D3(BJ) single point of a molecule in the DFT code, with a search for lower electronic states, 2 runs (24 to 41 atoms): 29 to 69 s each on 16 vCPUs (AMD EPYC).", "ωB97M-V single point of a molecule in the DFT code, with a search for lower electronic states, 2 runs (24 to 41 atoms): 53 to 216 s each on 16 vCPUs (AMD EPYC).", "ωB97M-V single point, with a search for lower electronic states, 4 runs (117 to 156 atoms): 2,526 to 7,233 s each on 16 vCPUs (AMD EPYC, Intel Xeon).", "rev-vdW-DF2 single points on 6 structures in the DFT code, with a search for lower electronic states (158 atoms): 427 s on 16 vCPUs (AMD EPYC).", "optB88-vdW single points on 6 structures in the DFT code, with a search for lower electronic states (158 atoms): 1,020 s on 16 vCPUs (Intel Xeon).", "HSE06-D3(BJ) single points on 6 structures in the DFT code, with a search for lower electronic states (158 atoms): 3,281 s on 16 vCPUs (AMD EPYC).", "r²SCAN+rVV10 force constants by finite differences in the DFT code, 27 runs (41 to 158 atoms): 107 to 4,087 s each on 16 vCPUs (AMD EPYC, Intel Xeon).", "r²SCAN+rVV10 force constants by finite differences in the DFT code, 2 runs (2 to 16 atoms): 25 to 427 s each on 8 vCPUs (AMD EPYC).", "r²SCAN+rVV10 relaxation of a molecule in the DFT code, with the learned potential PET-MAD choosing the steps (41 atoms): 177 s on 16 vCPUs (Intel Xeon).", "r²SCAN+rVV10 single point of a molecule in the DFT code, with a search for lower electronic states (41 atoms): 115 s on 16 vCPUs (Intel Xeon).", "rev-vdW-DF2 single point of a molecule in the DFT code, with a search for lower electronic states (41 atoms): 28 s on 16 vCPUs (AMD EPYC).", "optB88-vdW single point of a molecule in the DFT code, with a search for lower electronic states (41 atoms): 79 s on 16 vCPUs (Intel Xeon).", "a run of the DFT code that needed more memory, 2 runs (158 atoms): 1,998 to 9,288 s each on 16 vCPUs (AMD EPYC, Intel Xeon).", "ωB97M-V single point, with a search for lower electronic states, 2 runs (158 atoms): 1,830 to 2,106 s each on 32 vCPUs (AMD EPYC)."]}